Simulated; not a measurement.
{"formula": "La12InSn3", "space_group": "P4/mmm", "property": "Mössbauer parameters", "of": {"nucleus": "119Sn"}, "method": {"name": "r²SCAN", "program": "dft", "known_error": "In our tests its isomer shifts missed 27 measured ones by 0.12 mm/s on average, and its splittings were typically a quarter off, and too large for tin(II)."}, "notes": ["The parameters are for atoms at rest. Velocities are for the γ ray of 23.87 keV. The splitting has the sign of eQVzz, for the excited level's tabulated quadrupole moment Q of −132 mb (Stone, IAEA, INDC(NDS)-0833, 2021). A site's number counts its element's sites in the structure's order.", "The hyperfine field rests on the calculated magnetic order, leaves out its orbital and dipolar parts, and isn't given as a value. At Sb in Pd₂MnSb it was 15% too large (Phys. Rev. C 13, OSTI 7362589).", "The isomer shift is against CaSnO₃ or SnO₂, from the density at the nucleus by a straight line that is fitted to the measured shifts of 27 sites. How well it ranks similar crystals hasn't been tested.", "Spin–orbit coupling is left out, which can move the gradients at and beside In and Sn. In our tests it moved some heavy elements' by next to nothing, and Bi's in Bi₂Se₃ by over half.", "The gradients are those of the magnetic state, whose order, uneven filling of the orbitals or slight distortion can give a site a gradient or an asymmetry that the structure's symmetry forbids."], "caution": "The crystal's structure or ground state is in some doubt; see the notes after the results.", "values": {"sites": {"Sn1": {"isomer_shift_mm_per_s": 1.77, "quadrupole_splitting_mm_per_s": -0.02, "Vzz_1e21_V_per_m2": 0.27, "asymmetry": 0, "Vzz_axis": "along c", "contact_hyperfine_field_T": null}, "Sn2": {"isomer_shift_mm_per_s": 1.78, "quadrupole_splitting_mm_per_s": -0.02, "Vzz_1e21_V_per_m2": 0.185, "asymmetry": 0, "Vzz_axis": "along c", "contact_hyperfine_field_T": null}}, "mean_isomer_shift_mm_per_s": 1.78}, "structure": {"cell": {"a": 5.063, "c": 20.197}, "sites": [["La", "1a", 0, 0, 0], ["La", "1b", 0, 0, 0.5], ["La", "2g", 0, 0, 0.2507], ["La", "4i", 0, 0.5, 0.1265], ["La", "4i", 0, 0.5, 0.3755], ["In", "1c", 0.5, 0.5, 0], ["Sn", "1d", 0.5, 0.5, 0.5], ["Sn", "2h", 0.5, 0.5, 0.2505]], "relaxed_in": "r²SCAN", "starting_structure": "a calculated one from the Alexandria database"}, "ground_state": {"method": "r²SCAN", "program": "dft", "energy_above_hull_meV_per_atom": 0, "magnetic_order": "ferromagnetic", "kind_of_order_is_decided_in_this_method": false}, "notes_on_the_results": {"notes": ["At Sn1 the calculation gives a contact hyperfine field of −1.6 T, counted as positive along the crystal's net spin moment.", "At Sn2 the calculation gives a contact hyperfine field of −3.3 T, counted as positive along the crystal's net spin moment.", "By Löwdin's projections, Sn1's valence shell holds 1.37 s and 3.04 p electrons, of which the p orbital along the axis of Vzz holds 1.01 electrons, and the two across it 1.01 each on average; Sn2's valence shell holds 1.37 s and 3.03 p electrons, of which the p orbital along the axis of Vzz holds 1.01 electrons, and the two across it 1.01 each on average. These counts move charge from anions to cations, so they compare only between sites with like neighbours, and to about 0.03 electron. In our tests an imbalance of under 0.2 electron followed the gradient poorly. In a few test crystals an s electron was worth about +3.6 mm/s of shift, and a p electron −0.4.", "The remaining notes are on the crystal's structure and ground state.", "The magnetic order is undecided, since the lowest states are too close to rank with confidence. DFT often gives a metal weak moments that the real one lacks, so this one's may not be real."]}, "run_times": {"this_property": ["r²SCAN single point with electric field gradients, 2 runs (16 atoms, spin-polarised): 51 s (196 k-points) and 87 s (392 k-points) on 16 vCPUs (AMD EPYC).", "r²SCAN single point (16 atoms, 484 k-points, spin-polarised): 2.2 min on 16 vCPUs (AMD EPYC).", "Together these used 72 vCPU-minutes."]}}